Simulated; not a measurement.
{"formula": "BaMn2Ru4O11", "space_group": "C2/c", "property": "orbital make-up of the electronic states", "method": {"name": "r²SCAN+U (U = 1.7 eV on Mn), with Löwdin's projections of the states", "program": "our DFT code", "known_error": "In our tests on eleven compounds of Cr to Ni, VASP's U, which acts on other orbitals than our DFT code's, gave the d states 1 to 9 points more of the valence edge, in one made the lowest empty state another band's, and moved the d states' centre up by up to 0.4 eV and the anion's p down by up to 0.6 in the five where those were compared, while another choice of orbitals often changes a share by 10 to 60% of itself."}, "notes": ["Our DFT code projects the states on free atoms' orbitals, made orthogonal by Löwdin's method, and our own script averages over energy, so counts and shares are approximate.", "A shell's centre is the mean energy of the middle 80% of its filled states, over all its element's atoms, and its marks are the means around their 10% and 90% points. Its count includes its share of the bonds, so a formally empty shell has one too.", "What a shell has below the lowest energy that is counted, as in the 2s bands of N, O and F, is left out, so its count can be short.", "Energies are from the Fermi level, and states are counted down to −12 eV, or −17 for Ba 5p. A shell may have gaps between its marks, so its centre is a mean and needn't be a level. Weight in a distant band can pull a mark far out, and the centre too.", "The U lowers the filled states of the shell that it acts on and raises the empty ones, so these figures depend on its size.", "Densities of states are of both spins, and are converged to about 5%, except beside narrow peaks and in dips. Those at the Fermi level are averaged over about 0.1 eV, so beside a steep edge they take in its tail.", "The rest of the states lies in shells that aren't named, such as most elements' outer s, or in no orbital, as between the atoms. Most metals' empty p shells aren't projected on, so their neighbours' counts and shares take in part of that weight.", "The empty d shell of Ba is projected on for the shares, and not for the counts.", "The d shell of Ba is wide enough to take in part of the neighbours' states, so its weight at the Fermi level can be too high.", "These states are calculated without spin–orbit coupling, which would split Ba 5p.", "The remaining notes are on the crystal's structure and ground state.", "r²SCAN+U can choose the wrong magnetic order, or give one to a crystal that really has none."], "caution": "The crystal's structure or ground state is in some doubt; see the notes after the results.", "values": {"filled_shells": {"Ba 5p": {"electrons_per_atom": 5.9, "centre_eV": -12.48, "lower_mark_eV": -12.6, "upper_mark_eV": -11.3}, "Mn 3d": {"electrons_per_atom": 5.0, "centre_eV": -3.91, "lower_mark_eV": -6.7, "upper_mark_eV": -1.3}, "Ru 4d": {"electrons_per_atom": 6.0, "centre_eV": -3.47, "lower_mark_eV": -7.3, "upper_mark_eV": -0.5}, "O 2p": {"electrons_per_atom": 4.9, "centre_eV": -4.93, "lower_mark_eV": -7.2, "upper_mark_eV": -2.1}}, "states_at_the_fermi_level_per_eV_per_atom": 0.29, "mean_states_per_eV_per_atom_in_ranges_from_the_fermi_level": {"−1.5 to 0 eV": 0.54, "−0.3 to 0 eV": 0.33, "0 to 0.3 eV": 0.3, "0 to 1.5 eV": 0.3}, "shares_at_the_fermi_level_percent": {"Ru 4d": 64, "O 2p": 25, "Mn 3d": 7, "the rest": 3}, "states_at_the_fermi_level_per_eV_per_atom_of_its_element": {"Ba 5d": 0.023, "Mn 3d": 0.18, "Ru 4d": 0.85, "O 2p": 0.12}}, "structure": {"cell": {"a": 5.977, "b": 10.226, "c": 13.542, "beta": 89.6}, "sites": [["Ba", "4e", 0, 0.8341, 0.25], ["Mn", "4c", 0.25, 0.25, 0], ["Mn", "4e", 0, 0.1671, 0.25], ["Ru", "4a", 0, 0, 0], ["Ru", "4d", 0.25, 0.25, 0.5], ["Ru", "8f", 0.0027, 0.4981, 0.6488], ["O", "4e", 0, 0.3569, 0.25], ["O", "8f", 0.0006, 0.3288, 0.5813], ["O", "8f", -0.0024, 0.1688, 0.4192], ["O", "8f", 0.2159, 0.4252, 0.7511], ["O", "8f", 0.2444, 0.0835, 0.9189], ["O", "8f", 0.2542, 0.4158, 0.4198]], "relaxed_in": "r²SCAN+U (U = 1.7 eV on Mn)", "starting_structure": "a calculated one from the Materials Project"}, "ground_state": {"method": "r²SCAN+U", "program": "our DFT code", "energy_above_hull_meV_per_atom": 4, "magnetic_order": "ferrimagnetic", "kind_of_order_is_decided_in_this_method": false}, "notes_on_the_results": {"notes": ["Within 1.5 eV of the Fermi level the density of states, per eV and atom and averaged over about 0.1 eV, is highest (0.72) at −0.80 eV. It stays above half of that from −1.83 to −0.23 eV, which reaches beyond those 1.5 eV. Within 1.5 eV of the Fermi level it is lowest (0.034) at the upper end of that range.", "The remaining notes are on the crystal's structure and ground state.", "The electrons with a U may settle in several states, and this is the lowest that a search found in this cell.", "The crystal comes out as a metal with its U, which suits insulators: a U favours moments, and an order of charges or orbitals that would open a gap can be missed.", "The ground state leaves out spin–orbit coupling, which is strong on Ru, and can change or remove the moments, and with them the order and any gap."]}, "run_times": {"this_property": ["Our DFT code, r²SCAN+U single point with density of states, 2 runs (36 atoms, 147 k-points, 845-point k-mesh for the density of states, spin-polarised): 5.9 to 7.2 min each on 16 vCPUs (AMD EPYC).", "Of these, the runs added for the analysis of the shells (methods run: r²SCAN+U) used 94 vCPU-minutes.", "Of these, the runs added for the analysis of the Fermi level (methods run: r²SCAN+U) used 1.9 vCPU-hours.", "A calculation may also rest on runs that weren't added for it."]}}